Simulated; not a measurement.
{"subject": "Segregation of Ga to the coincidence interface of Cu(111) with Al-terminated α-Al2O3(0001)", "series": ["Guests at the coincidence interface of Cu(111) with Al-terminated α-Al2O3(0001), in which the guest changes", "Ga at the interfaces of Cu (fcc), in which the other material or the faces that meet changes"], "method": "Plane-wave PAW r²SCAN, at a cutoff of 540 eV, with no spin–orbit coupling, zero-point energy or entropy. The periodic cell has 175 sites and one guest for every 0.72 nm² of the interface, 9.1 Å from its images. Its size is fixed, and its second interface, whose atoms are held, is 15.0 Å away across the Cu. The learned potential PET-MAD proposed forms at the interface from 23 starts. r²SCAN relaxed 6 of those forms, mostly the likeliest to be lowest. The perfect crystal, in a cell of 108 sites, was searched likewise. The starts had the guest both on sites and in holes, and an atom that it replaces goes to the perfect crystal. A guest beside a vacancy wasn't tried, and a large one may lie lower there. Nor was it tried on the sites of the Al2O3 or inside that, where it may lie lower. Relaxations ran to 0.015 eV/Å, looser than the program's default, on 6 k-points with a Gaussian smearing of 0.25 eV. Each energy is a single point on 33 k-points, at a smearing of 0.15 eV, with a search for lower electronic states, extrapolated to no smearing. In those the program solves a few k-points and interpolates to the rest, which isn't its default, and the search's trials take a coarser mesh. The other cells' meshes are about as dense. The other methods are such single points on r²SCAN's lowest structures, scaled to their own volume of Cu: PBEsol (510 eV, lengths × 0.9964) and RPBE (510 eV, lengths × 1.0269). Neighbours are an element's atoms up to 1.25 times as far as its nearest. A segregation energy is a form's energy less that of the guest's lowest form in the perfect crystal, so a negative one means that the interface binds it. Whether the guest would dissolve or precipitate isn't tested.", "known_errors": "In our tests on 6 cases at interfaces, twice the area moved the lowest segregation energy by 0.04 eV on average (8% of the mean size, and at most 0.11 eV), and the change in the work of separation by 0.07 eV on average (8% of the mean size, and at most 0.18 eV). Harder searches on other potentials found a form over 0.05 eV lower, in the bulk or at the interface, in none of 20 random cases, and on the faces in 4 of 20. None of those tests had a compound wire or SiO2. ", "lab_check": "Too few measurements could be compared to pass or fail our segregation energies at interfaces. Against the only one, a loosely measured enthalpy at Al's interface with Al₂O₃, r²SCAN bound the guest too weakly, by 57% of the measured size.", "clean_interface": {"method": "r²SCAN", "surface_cells_of_wire_and_partner": [13, 4], "angle_between_their_shortest_lattice_vectors_deg": 13.9, "wire_strain_percent": 0, "partner_principal_strains_percent": [-4.2, -4.2], "wire_thickness_A": 15.0, "partner_thickness_A": 10.1, "wire_atoms_in_a_full_layer": 13, "wire_atoms_added_at_the_interface": 4, "wires_outer_layers": [{"atoms": 4, "spacing_from_the_partners_first_layer_A": 0.79}, {"atoms": 13, "spacing_from_the_partners_first_layer_A": 2.64}], "pairs_across_the_interface": {"Cu-Al": {"shortest_A": 2.63, "within_3.04_A": {"pairs_per_nm2": 30.6, "mean_A": 2.77}}, "Cu-O": {"shortest_A": 2.0, "within_2.38_A": {"pairs_per_nm2": 16.7, "mean_A": 2.08}}}, "work_of_separation_J_m2": 1.68, "parted_face": "The faces keep the interface's own arrangement or number of atoms, so they aren't both perfect.", "work_of_adhesion_against_a_perfect_face_J_m2": 1.05, "work_of_parting_one_layer_within_the_wire_J_m2": 2.94, "found_by": "learned potentials' searches over translations and the number of the wire's atoms, with the lowest forms relaxed in r²SCAN. The orientation and termination were chosen, and the interface was kept sharp.", "works_between_the_materials": "They're of this form in a slab with the oxide's far face bare, since a second interface raises them."}, "in_the_perfect_crystal": [{"form": "in place of Cu", "r²SCAN": {"site_without_the_guest": {"neighbours": "12 Cu at a mean 2.53 Å", "Voronoi_volume_A3": 11.4}, "guest_to_neighbours_A": {"Cu": [2.55, 2.55, 2.55, 2.55, 2.55, 2.55, 2.55, 2.55, 2.55, 2.55, 2.55, 2.55]}, "guest_Voronoi_volume_A3": 11.7, "largest_move_of_the_host_A": 0.02, "guest_Bader_charge_e": 0.27}}], "at_the_interface": [{"form": "in place of Cu, 0.3 Å from the plane, towards the Al2O3", "such_places_per_nm2": 4.17, "r²SCAN": {"site_without_the_guest": {"neighbours": "3 O at a mean 2.09 Å, 3 Cu at a mean 2.42 Å and 4 Al at a mean 2.76 Å", "Voronoi_volume_A3": 11.8}, "guest_to_neighbours_A": {"O": [1.94, 1.96, 2.01], "Cu": [2.28, 2.57, 2.6]}, "guest_Voronoi_volume_A3": 11.4, "largest_move_of_the_host_A": 0.11, "guest_Bader_charge_e": 1.07}}, {"form": "in place of Cu, 0.3 Å from the plane, towards the Al2O3 (the tightest site)", "such_places_per_nm2": 1.39, "r²SCAN": {"site_without_the_guest": {"neighbours": "3 O at a mean 2.07 Å, 3 Cu at a mean 2.39 Å and 4 Al at a mean 2.75 Å", "Voronoi_volume_A3": 11.4}, "guest_to_neighbours_A": {"O": [1.96, 1.96, 1.96], "Cu": [2.44, 2.44, 2.45]}, "guest_Voronoi_volume_A3": 11.1, "largest_move_of_the_host_A": 0.11, "guest_Bader_charge_e": 1.05}}, {"form": "in place of Cu, 1.6 Å from the plane", "such_places_per_nm2": 4.17, "r²SCAN": {"site_without_the_guest": {"neighbours": "10 Cu at a mean 2.51 Å and 2 Al at a mean 3.52 Å", "Voronoi_volume_A3": 12.9}, "guest_to_neighbours_A": {"Cu": [2.38, 2.46, 2.53, 2.54, 2.56, 2.56, 2.57, 2.57, 2.58, 2.61], "Al": [3.27, 3.76]}, "guest_Voronoi_volume_A3": 13.3, "largest_move_of_the_host_A": 0.03, "guest_Bader_charge_e": 0.25, "segregation_energy_eV": -0.23}}, {"form": "in place of Cu, 1.7 Å from the plane", "such_places_per_nm2": 4.17, "r²SCAN": {"site_without_the_guest": {"neighbours": "10 Cu at a mean 2.48 Å", "Voronoi_volume_A3": 11.8}, "guest_to_neighbours_A": {"Cu": [2.26, 2.44, 2.47, 2.47, 2.49, 2.49, 2.55, 2.6, 2.61, 2.65]}, "guest_Voronoi_volume_A3": 12.2, "largest_move_of_the_host_A": 0.06, "guest_Bader_charge_e": 0.22, "segregation_energy_eV": -0.21}}, {"form": "in place of Cu, 1.4 Å from the plane", "such_places_per_nm2": 4.17, "r²SCAN": {"site_without_the_guest": {"neighbours": "10 Cu at a mean 2.56 Å, 1 Al at a mean 2.92 Å and 3 O at a mean 3.74 Å", "Voronoi_volume_A3": 13.3}, "guest_to_neighbours_A": {"Cu": [2.47, 2.51, 2.51, 2.52, 2.56, 2.58, 2.59, 2.62, 2.63, 2.64], "Al": [3.01], "O": [3.32, 3.92, 4.1]}, "guest_Voronoi_volume_A3": 13.5, "largest_move_of_the_host_A": 0.07, "guest_Bader_charge_e": 0.19, "segregation_energy_eV": -0.15}}, {"form": "in place of Cu, 1.5 Å from the plane (the roomiest site)", "such_places_per_nm2": 1.39, "r²SCAN": {"site_without_the_guest": {"neighbours": "9 Cu at a mean 2.55 Å", "Voronoi_volume_A3": 14.7}, "guest_to_neighbours_A": {"Cu": [2.52, 2.52, 2.52, 2.55, 2.55, 2.55, 2.66, 2.66, 2.66]}, "guest_Voronoi_volume_A3": 15.0, "largest_move_of_the_host_A": 0.05, "guest_Bader_charge_e": 0.32, "segregation_energy_eV": -0.15}}], "cohesion": {"method": "The cell is parted between its two materials by 13 Å of vacuum, with a dipole correction, and relaxed. The change in the work of separation is the guest's energy on the faces less that in its lowest form at the interface (Rice and Wang's measure), so a positive one strengthens it and a negative one embrittles it. This is ideal brittle parting, with no plasticity, and it matters only as far as the guest gathers there. r²SCAN relaxed 6 of the potential's forms on the faces. The two materials stay joined at the cell's second interface.", "lab_check": "This sort missed its lab check, of the sign of a guest's effect on adhesion. With the guest in the lowest form that counted on either face, r²SCAN (in some cases r²SCAN+rVV10) had the right sign in 12 of 13 cases where it lowers a measured adhesion, and in 6 of 11 where it raises one (3 of 11 before we found values on oxides' faces unsound, and stopped counting them). With the guest kept on the wire's face those were 9 of 13 and 9 of 11. Most of the measurements are loose, and a bare face can be far more reactive than a real one.", "doubts": ["Some of these results are doubtful; see the notes after them."], "with_the_guest_on_the_face_of_the_wire": {"form": "in place of Cu, 0.2 Å beyond the outermost plane of the face of Cu, which is only of adatoms", "r²SCAN": {"site_without_the_guest": {"neighbours": "6 Cu at a mean 2.44 Å"}, "guest_to_neighbours_A": {"Cu": [2.44, 2.44, 2.44, 2.57, 2.57, 2.58]}, "largest_move_of_the_host_A": 0.04, "guest_Bader_charge_e": 0.2, "change_in_work_function_eV": 0.1, "segregation_energy_eV": -0.6}, "at_this_coverage": {"r²SCAN": {"J_m2": 0.0, "percent_of_the_clean_work": 0.1}}}, "with_the_guest_on_the_face_of_the_other_material": "No value is given. In this cell a guest there can trade electrons with the wire, through the second interface, which it couldn't once they were parted. ", "notes_on_the_results": {"doubts": ["So its faces are metastable, and the value of a guest that disturbs them is unsure by up to about 0.6 eV."]}}, "structure": {"about": "The lowest form at the interface, relaxed in r²SCAN, in Å, from the guest outwards. The interface is normal to z.", "cell": [[8.849, 2.19, 0.0], [-6.321, 6.569, 0.0], [0.0, 0.0, 25.072]], "atoms": "Ga 0.00 0.00 0.00; O 1.32 0.42 1.35; O -0.47 -1.33 1.36; O -1.05 1.10 1.32; Cu -0.82 0.44 -2.08; Cu 0.53 -1.73 -1.82; Cu 1.77 0.48 -1.84; Al 0.58 -2.59 0.65; Al -0.08 0.07 2.75; Al 1.87 1.97 0.65; Al -2.67 0.83 0.65; Cu 0.55 2.64 -1.87; O 2.08 -2.15 1.41; Cu -2.06 -1.77 -1.89; O 0.75 3.05 1.42; Al 2.46 -0.65 2.33; O -3.08 -0.69 1.41; Al -1.98 -1.76 2.34; Al -0.73 2.62 2.34; Cu -3.30 0.44 -1.85; Cu -2.02 2.58 -1.98; O 1.08 -1.00 3.59; O 0.26 1.61 3.59; O -1.59 -0.39 3.59; Cu 3.07 -1.75 -1.98; O 3.90 -0.18 1.36; Cu 0.51 1.18 -4.02; Cu -0.75 -1.06 -4.02; O -2.34 -3.25 1.41; O 0.03 -4.04 1.40; O -3.68 2.00 1.43; Cu 3.09 -3.20 -0.09; Cu -0.68 -3.86 -2.12; Cu 1.78 -0.99 -3.97; Cu -4.52 -0.83 -0.10; O 2.83 0.70 3.58; O -0.99 -2.76 3.59; Cu -2.03 1.16 -4.05; O -2.09 2.27 3.58; Cu 4.30 0.34 -2.13; Cu 3.02 1.17 -4.02; Al 4.96 -1.37 0.68; Cu 0.55 -3.18 -4.06; Al 3.07 -3.20 2.69; Al 0.55 -2.48 4.53; Al 1.82 1.90 4.52; O 3.43 -1.67 3.60; Cu -0.73 3.34 -3.99; Cu -3.26 -1.01 -4.03; Al -2.62 0.81 4.53; Al -4.50 -1.02 2.69; O -3.35 -2.09 3.60; O -0.33 3.98 3.60; O 1.58 -3.67 3.61; O 4.48 -2.89 1.40; Cu 1.79 3.35 -4.02; O -4.16 0.51 3.62; Cu -2.04 -3.20 -4.04; Al 2.45 -0.66 4.96; Al -1.98 -1.75 4.97; Cu -4.57 2.66 -1.95; Al -0.72 2.63 4.96; O -5.48 0.05 1.46; Al -5.14 1.54 2.38; O 1.40 0.53 5.80; Cu 3.05 -3.22 -4.04; O -0.43 -1.44 5.81; Cu 4.31 -1.06 -4.07; O -1.23 1.13 5.81; Cu 0.52 -0.29 -6.07; Cu -5.83 0.42 -1.83; Cu 5.56 -1.78 -1.87; Cu -4.56 1.17 -3.97; Cu -2.00 -0.29 -6.10; Cu -0.74 1.89 -6.10; O 1.93 -2.15 5.82; O 0.83 2.94 5.81; O -3.02 -0.56 5.82; Cu 1.78 1.90 -6.08; Cu -0.74 -2.49 -6.10; Cu 1.79 -2.47 -6.08; Cu 3.05 -0.29 -6.09; Al 4.97 -1.39 4.52; Al -0.08 0.07 6.86; O 0.13 -3.84 5.82; O 3.20 2.22 5.82; O 4.00 -0.34 5.81; O -3.58 1.84 5.82; Cu -3.28 1.89 -6.08; Al -5.14 1.54 4.98; Cu 0.52 4.08 -6.07; Al 0.55 -2.49 7.10; O -6.52 1.20 3.62; Al 1.81 1.90 7.08; Cu -4.54 -0.29 -6.07; Cu 7.27 -2.23 -0.11; Al -2.61 0.81 7.10; Cu 4.32 -2.49 -6.09; O 4.56 -2.75 5.82; O 0.37 1.45 8.00; O 0.87 -1.02 8.04; O -1.50 -0.21 8.03; Al 3.07 -3.21 6.87; Cu -0.74 0.43 -8.15; Al 4.34 1.17 6.86; Al 7.50 -2.12 2.68; Cu 5.58 -0.29 -6.10; Cu 1.79 0.44 -8.14; Cu 0.53 -1.74 -8.15; O 2.92 0.88 8.00; Cu 0.53 2.63 -8.14; Cu -2.00 -1.75 -8.15; O -0.89 -2.94 8.03; Cu -5.80 1.90 -6.09; O -2.27 2.29 8.02; O 6.36 -1.06 5.82; Al 4.96 -1.38 7.10; Cu -2.00 2.63 -8.15; Cu -3.27 0.44 -8.15; Cu 3.06 -1.75 -8.15; O 1.66 -3.51 8.02; Al 2.44 -0.64 8.57; O 2.14 3.37 8.00; O 3.52 -1.83 8.02; Al -1.98 -1.75 8.57; Al -0.70 2.63 8.57; O -4.04 0.35 8.04; Cu -0.74 -3.94 -8.15; Cu 4.32 0.44 -8.15; O 5.29 0.09 8.03; Cu -4.52 2.63 -8.15; Cu -5.79 0.44 -8.14; Cu 5.59 -1.76 -8.16; Al -5.15 1.52 8.57; Cu 0.53 1.16 -10.20; Cu -0.73 -1.02 -10.22; O 6.08 -2.39 8.04; Al 7.50 -2.11 6.86; Cu 1.80 -1.01 -10.23; Cu -2.00 1.18 -10.20; Cu -0.76 0.43 10.64; Cu 0.55 -3.21 -10.20; Cu 3.07 1.17 -10.20; Cu -3.25 -1.03 -10.22; Cu 0.56 -1.70 10.64; Cu -0.72 3.36 -10.23; Cu 1.80 3.36 -10.20; Cu -1.99 -3.21 -10.22; Cu 1.86 0.45 10.84; Cu 4.32 -1.03 -10.20; Cu -3.30 0.43 10.64; Cu 3.06 -3.21 -10.22; Cu 0.53 2.59 10.84; Cu -4.53 1.16 -10.22; Cu -1.99 2.61 10.79; Cu -1.98 -1.75 10.97; Cu -0.71 -3.90 10.64; Cu 3.10 -1.75 10.79; Cu 4.37 0.41 10.64; Cu -4.52 2.65 10.79; Cu 5.64 -1.79 10.64; Cu -5.80 0.48 10.84; Cu 0.51 -0.29 -12.30; Cu -0.73 1.88 -12.26; Cu -2.00 -0.25 -12.26; Cu 1.81 1.90 -12.21; Cu -0.68 -2.49 -12.26; Cu 3.09 -0.28 -12.25; Cu 1.81 -2.46 -12.28; Cu -3.27 1.89 -12.28; Cu 0.55 4.12 -12.30; Cu -4.50 -0.31 -12.30; Cu 4.35 -2.49 -12.28; Cu 5.57 -0.33 -12.26; Cu -5.80 1.92 -12.25"}, "run_times": ["relaxations with the learned potential PET-MAD, which propose the guest's sites, 3 runs (108 to 175 atoms): 125 to 233 s each on 16 vCPUs (AMD EPYC, Intel Xeon).", "r²SCAN relaxation, 5 runs (108 to 175 atoms): 102 to 909 s each on 8 vCPUs (AMD EPYC, Intel Xeon).", "r²SCAN single point, with a search for lower electronic states, in the DFT code, 2 runs (108 to 175 atoms): 44 to 92 s each on one H200.", "r²SCAN single point, with a search for lower electronic states, in the DFT code, 8 runs (108 to 175 atoms): 641 to 1,820 s each on 16 vCPUs (AMD EPYC, Intel Xeon, Intel Xeon Platinum 8488C).", "PBEsol stresses of the perfect crystal, for its lattice, in the DFT code (1 atoms): 4 s on 16 vCPUs (AMD EPYC).", "PBEsol single point, with a search for lower electronic states, in the DFT code, 4 runs (108 to 175 atoms): 24 to 68 s each on one H100.", "PBEsol single point, with a search for lower electronic states, in the DFT code, 3 runs (108 to 175 atoms): 24 to 65 s each on one H200.", "RPBE stresses of the perfect crystal, for its lattice, in the DFT code (1 atoms): 5 s on 16 vCPUs (AMD EPYC).", "RPBE single point, with a search for lower electronic states, in the DFT code, 5 runs (108 to 175 atoms): 25 to 60 s each on one H100.", "RPBE single point, with a search for lower electronic states, in the DFT code, 2 runs (108 to 175 atoms): 30 to 33 s each on one H200.", "r²SCAN relaxation, 6 runs (175 atoms): 174 to 562 s each on 16 vCPUs (AMD EPYC, Intel Xeon).", "r²SCAN relaxation, 9 runs (175 to 176 atoms): 15 to 39 s each on one H100.", "r²SCAN relaxation (175 atoms): 19 s on one H200.", "r²SCAN single point, with a search for lower electronic states, in the DFT code, 2 runs (175 atoms): 87 to 88 s each on one H100."]}